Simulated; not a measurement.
{"formula": "In(SeO4)F", "space_group": "C2/m", "property": "effective masses", "method": {"name": "r²SCAN without spin–orbit coupling or phonons, as the bare bands' conductivity masses, averaged over each edge's carriers at 300 K", "program": "The DFT code and BoltzTraP2 26.3.1", "known_error": "We have no test on bands as narrow as its holes', whose masses depend strongly on the functional, and whose real carriers often hop as small polarons, while in our tests the electrons' masses of 12 semiconductors were 8% off HSE06's."}, "notes": ["A carrier's mass is the harmonic mean over directions.", "The distance to the next band is the least at one k-point, among the states within 0.1 eV of the edge.", "The remaining notes are on the crystal's structure and ground state.", "The gap in r²SCAN is typically 20 to 30% too narrow, by our tests."], "structure": {"cell": {"a": 8.414, "b": 6.833, "c": 8.265, "beta": 117.86}, "sites": [["In", "4i", 0.0435, 0, 0.2182], ["Se", "4i", 0.3393, 0, 0.6801], ["O", "4i", 0.1443, 0, 0.6779], ["O", "4i", 0.2962, 0, 0.463], ["O", "8j", 0.0366, 0.3115, 0.2135], ["F", "4i", 0.169, 0, 0.0505]], "relaxed_in": "r²SCAN", "starting_structure": "a calculated one from the Alexandria database"}, "values": {"electron_mass_mₑ": 0.48, "electron_masses_by_direction_mₑ": {"along b": 0.42, "at 11° from [101]": 0.5, "at 10° from [10−1]": 0.54}, "electron_density_of_states_mass_mₑ": 0.48, "effective_density_of_conduction_states_at_300_K_per_cm3": 8.2e+18, "conduction_bottom_at": "Γ", "distance_to_the_next_conduction_band_eV": 1.57, "hole_mass_mₑ": 4.9, "hole_masses_by_direction_mₑ": {"along b": 3.2, "along [101]": 5.5, "at 2° from [10−1]": 8.3}, "hole_density_of_states_mass_mₑ": 9.3, "effective_density_of_valence_states_at_300_K_per_cm3": 7.1e+20, "valence_top_at": "Γ", "distance_to_the_next_valence_band_eV": 0.01}, "ground_state": {"method": "r²SCAN", "program": "dft", "energy_above_hull_meV_per_atom": 32, "magnetic_order": "none"}, "run_times": {"this_property": ["r²SCAN single point with band energies, 5 runs (14 atoms, 50 k-points): from 9 s (bands at 70 k-points) to 17 s (bands at 320 k-points) on 16 vCPUs (AMD EPYC), summing to 68 s.", "r²SCAN single point with band energies, 2 runs (14 atoms, 50 k-points): 14 s (bands at 1 k-point) and 18 s (bands at 29 k-points) on 4 vCPUs (AMD EPYC).", "BoltzTraP2, band interpolation and Boltzmann transport (14 atoms, 6 bands, 633 irreducible k-points): 36 s on 4 vCPUs (AMD EPYC).", "Together these used 23 vCPU-minutes."]}}